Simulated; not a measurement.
{"formula": "BiAuO3", "space_group": "Pnma", "property": "Mössbauer parameters", "of": {"nucleus": "197Au"}, "method": {"name": "r²SCAN+rVV10", "program": "dft", "known_error": "Those of linear gold(I) were 11 to 38% too small, and those of square-planar gold(III) up to 1.9 mm/s off, most of all where the measured one is near zero."}, "notes": ["Spin–orbit coupling is left out, which can move the gradients at and beside Bi and Au. In our tests it moved some heavy elements' by next to nothing, and Bi's in Bi₂Se₃ by over half.", "The remaining notes are on the crystal's structure and ground state.", "In our tests on compounds of Rh, Ir, Pd, Pt or Au with oxygen or a halogen, the gap in r²SCAN+rVV10 was typically 30 to 50% narrower than HSE06's, which may itself be too wide."], "caution": "The crystal's structure or ground state is in some doubt; see the notes after the results.", "structure": {"cell": {"a": 7.458, "b": 6.935, "c": 5.59}, "sites": [["Bi", "4c", 0.0915, 0.25, 0.4824], ["Au", "4a", 0, 0, 0], ["O", "4c", 0.4291, 0.25, 0.657], ["O", "8d", 0.1212, 0.5467, 0.6875]], "relaxed_in": "r²SCAN+rVV10", "starting_structure": "a calculated one from the Alexandria database"}, "values": {"sites": {"Au": {"isomer_shift_mm_per_s": null, "quadrupole_splitting_mm_per_s": -2.03, "Vzz_1e21_V_per_m2": -18.1, "asymmetry": 0.61, "Vzz_axis": "towards a neighbouring O"}}}, "ground_state": {"method": "r²SCAN+rVV10", "program": "dft", "energy_above_hull_meV_per_atom": 40, "magnetic_order": "none"}, "notes_on_the_results": {"notes": ["The parameters are for atoms at rest. Velocities are for the γ ray of 77.3 keV. The splitting has the sign of eQVzz, for the ground level's tabulated quadrupole moment Q of +547 mb (Stone, IAEA, INDC(NDS)-0833, 2021).", "At Au the isomer shift comes out as +1.36 mm/s.", "By Löwdin's projections in the DFT code, Au's d orbitals hold 9.01 electrons, and dxy + dx²−y² − (dxz + dyz)/2 − dz² is +0.34, with z along the axis of Vzz. These counts move charge from anions to cations, so they compare only between sites with like neighbours, and to about 0.03 electron. A positive imbalance makes Vzz more positive, but uneven p orbitals, which aren't counted, often outweigh it.", "The isomer shift is against a source in Pt, from the density at the nucleus by a straight line that is fitted to the measured shifts of 12 sites. It misses those by nearly a fifth of their range, so the shift isn't given as a value.", "The remaining notes are on the crystal's structure and ground state.", "Another structure of this formula, one built by analogy with a form of LaAuO₃, in space group Pbcm, lies 34 meV per atom below the crystal."]}, "run_times": {"this_property": ["r²SCAN+rVV10 single point with electric field gradients (20 atoms, 144 k-points): 59 s on 4 vCPUs (Intel Xeon).", "r²SCAN+rVV10 single point (20 atoms, 144 k-points): 16 s on 16 vCPUs (AMD EPYC).", "Together these used 8.2 vCPU-minutes."]}}